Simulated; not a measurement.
{"formula": "YbLu2Po4", "space_group": "P2/m", "property": "optical response and colour of a metal", "method": {"name": "r²SCAN+rVV10", "program": "dft", "known_error": "In our tests on 21 metals, its reflectance near 633 nm missed the measured one by 4 percentage points in the median, but by 19 to 28 in copper, TiN and AuAl₂, and in an earlier test by 38 in VN."}, "notes": ["The spectrum is that of independent particles, without local fields or spin–orbit coupling. The free electrons' damping isn't calculated, but taken as 0.1 eV. The transitions between bands are smeared by 0.1 eV, and their lifetimes, which would smooth peaks and dips, are left out.", "A reflectance is a flat surface's at normal incidence, and the colour is that of its mirror reflection in daylight. They and ε are means over polarisations. The film is free-standing and has that mean ε, and the sunlight is AM1.5G. The sphere is far smaller than the wavelength, and a value for a range is a mean over photon energy.", "Correlation, which makes the electrons of a narrow f band heavier, is left out, so the real plasma energies are probably lower. r²SCAN+rVV10 misplaces the f levels of Yb, so the transitions from or to them are unreliable.", "The remaining notes are on the crystal's structure and ground state.", "Nearly all the compounds of Po from which the hull is built are copies of like elements' compounds, so a missing competing phase is likelier than usual.", "r²SCAN binds trivalent Yb too weakly, by about 0.6 eV for each Yb atom beyond its usual error, and divalent YbCl₂ by 0.4, in our tests against measurement. It also puts Yb's filled 4f levels too high, which narrows the gap of a compound of divalent Yb or closes it."], "caution": "Some of these results are doubtful; see the notes after them.", "structure": {"cell": {"a": 7.539, "b": 4.389, "c": 7.687, "beta": 108.15}, "sites": [["Yb", "1a", 0, 0, 0], ["Lu", "1f", 0, 0.5, 0.5], ["Lu", "1g", 0.5, 0, 0.5], ["Po", "2m", 0.2523, 0, 0.745], ["Po", "2n", 0.2628, 0.5, 0.2499]], "relaxed_in": "r²SCAN+rVV10", "starting_structure": "a guess, made by putting other elements into another crystal's structure, with its cell estimated from like compounds, by learned potentials and a fit to DFT's volumes"}, "values": {"unscreened_plasma_energy_of_free_electrons_eV": null, "polarisation_of_plasmon_and_onset": "none, as they are those of the mean ε", "lowest_plasmon_eV": null, "interband_onset_eV": null, "reflectance_percent": {"450 nm": 44, "550 nm": 38, "633 nm": 31, "650 nm": 30}, "permittivity_at_633_nm": {"ε1": 12, "ε2": 1.1}, "interband_ε2": {"0.5 eV": 4.6, "0.75 eV": 2.8, "1 eV": 2.1, "1.25 eV": 1.8, "1.5 eV": 2.3, "2 eV": 1.0, "3 eV": 10, "5 eV": 11}, "colour_CIELAB": {"L*": 68, "a*": -6, "b*": -6, "C*": 9}, "sunlight_absorbed_by_an_opaque_piece_percent": 68, "daylight_through_a_10_nm_film_percent": 47, "width_of_hyperbolic_range_eV": 0.0, "absorption_of_a_small_sphere_in_water_um2_per_um3": {"400 to 700 nm": 7.1, "700 to 1350 nm": 1.6}, "mean_interband_ε2_from_800_to_2500_nm": 2.5}, "ground_state": {"method": "r²SCAN+rVV10", "program": "dft", "energy_above_hull_meV_per_atom": 9, "magnetic_order": "none"}, "notes_on_the_results": {"notes": ["In this method it is a semimetal, whose few free carriers depend on how the Fermi level is smeared. Their plasma energy comes out about 0.7 eV (0.8 along b, 0.8 at 53° from c and 0.4 at 35° from a), which is too rough to count as a value, and the plasmon gets none either.", "Up to 8 eV, the mean ε₂ of the transitions between bands has local peaks of 15 at 2.7 eV and 11 at 5.2 eV. It is already over 1 at 0.3 eV, the lowest energy that is looked at, so no onset is given.", "At 633 nm, depending on the polarisation, the reflectance runs from 27 to 34%, a contrast of 7 points.", "The absorption of a small sphere of it in water has no strong, clear peak between 0.5 and 5 eV, but rises to 35 μm² per μm³ by 5 eV. The sphere's plasmon needs ε₁ near −3.5 and a small ε₂.", "From 5.39 eV to 6.00 eV, ε₁ is negative for one polarisation and positive for another. But to count as hyperbolic it has to be larger in size than ε₂ in both, and no such range is 0.05 eV wide. Within that stretch it comes nearest at 5.44 eV, where ε is −0.46 + 11i at 31° from c and 0.41 + 9.8i at 49° from a.", "The remaining notes are on the crystal's structure and ground state.", "The ground state's bands, in r²SCAN+rVV10, touch or overlap only slightly, and that functional can close a real gap.", "Spin–orbit coupling takes the ground state's density of states at the Fermi level from 0.18 to 1.37 per eV per atom. So large a change may come from a sharp peak, and is then unreliable."]}, "run_times": {"this_property": ["r²SCAN+rVV10 single point with independent-particle optics (7 atoms, 250 k-points, 80 empty bands, k·p interpolation between the k-points): 35 min on 16 vCPUs (Intel Xeon)."]}}